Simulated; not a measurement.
{"formula": "Pd3Bi2As2", "space_group": "P2_1/c", "property": "electric field gradients and quadrupole couplings", "method": {"name": "r²SCAN", "program": "dft", "known_error": "In our tests on 74 crystals, 83 quadrupole couplings of various elements lay typically 10% from the measured ones, and within 25% four times in five, though small ones can be far off."}, "notes": ["The gradients are for atoms at rest. Vzz is the tensor's principal value of largest size. A coupling is the size of eQVzz/h, for the isotope's tabulated quadrupole moment Q (Stone, IAEA, INDC(NDS)-0833, 2021, and for Bi arXiv:2503.19488). A site's number counts its element's sites in the structure's order. The gradients are calculated with harder PAW data than usual, which can change the gradients at elements other than Bi by about a tenth.", "Spin–orbit coupling is left out, which can move the gradients at and beside Bi. In our tests it moved some heavy elements' by next to nothing, and Bi's in Bi₂Se₃ by over half."], "caution": "Some of these results are doubtful; see the notes after them.", "structure": {"cell": {"a": 6.639, "b": 7.109, "c": 6.877, "beta": 111.69}, "sites": [["Pd", "2a", 0, 0, 0], ["Pd", "4e", 0.3148, 0.0288, 0.7959], ["Bi", "4e", 0.1487, 0.6517, 0.903], ["As", "4e", 0.3547, 0.1591, 0.1523]], "relaxed_in": "r²SCAN", "starting_structure": "a calculated one from the Alexandria database"}, "values": {"sites": {"Pd1": {"Vzz_1e21_V_per_m2": null}, "Pd2": {"Vzz_1e21_V_per_m2": null}, "Bi": {"Vzz_1e21_V_per_m2": 22.2, "asymmetry": 0.45, "Vzz_axis": "at 86° to its shortest bond (to Pd)", "isotope": "209Bi", "quadrupole_coupling_size_MHz": 227, "highest_NQR_line_MHz": 37.2}, "As": {"Vzz_1e21_V_per_m2": 12.0, "asymmetry": 0.42, "isotope": "75As", "quadrupole_coupling_size_MHz": 90.6, "highest_NQR_line_MHz": 46.6}}}, "ground_state": {"method": "r²SCAN", "program": "dft", "energy_above_hull_meV_per_atom": 91, "magnetic_order": "none"}, "notes_on_the_results": {"notes": ["In 10²¹ V/m², Vzz comes out as −4.72 (asymmetry 0.56) at Pd1 and +2.51 (asymmetry 0.64) at Pd2. That isn't given as a value, since it's what is left of large parts that cancel, on which our codes have disagreed.", "By Löwdin's projections, Bi's p orbital along the axis of Vzz holds 0.95 electrons, and the two across it 1.03 each on average. These counts move charge from anions to cations, so they compare only between sites with like neighbours, and to about 0.03 electron. In our tests an imbalance of under 0.2 electron followed the gradient poorly.", "At As, a coarser mesh of k-points may change the gradient by up to a quarter, or by 0.04 × 10²¹ V/m² where it is small."]}, "run_times": {"this_property": ["r²SCAN single point with electric field gradients, 2 runs (14 atoms, 800 eV cutoff): 77 s (300 k-points) and 4.2 min (650 k-points) on 16 vCPUs (Intel Xeon).", "r²SCAN single point (14 atoms, 300 k-points): 35 s on 16 vCPUs (Intel Xeon).", "Together these used 98 vCPU-minutes."]}}